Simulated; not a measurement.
{"film": "amorphous In–Ga–Zn oxide (In:Ga:Zn = 2:3:1)", "defect": "an oxygen vacancy", "method": "Plane-wave PAW DFT in VASP 6.6.1, with the potentials In_d, Ga_d_GW, Zn, O and H, at 450 eV, in a periodic amorphous cell of about 72 metal atoms, made self-consistent at the one k-point (¼, ¼, ¼). Each run begins with a rough one in PBEsol, which in a charged cell gives a BRMIX warning, as it starts from neutral atoms. Every run is a single point at a structure that r²SCAN relaxed in our DFT code, in a cell that a learned potential had quenched. A defect's structure is a minimum from a search about one site. It needn't be the lowest there, nor its charge the stable one. The cell has one defect for about 100 O, and a uniform background cancels any charge. Its O are matched to the perfect film's by the least movement, which also names any vacant site, and a distance from the defect is from the nearest of that site and its H. r²SCAN and LAK are meta-GGAs, and HSE06 is a screened hybrid. A quadrupole coupling, as NMR sees it, is C_Q = eQV_zz/h, where V_zz is the largest principal value in size of the electric field gradient at the nucleus, with the atoms at rest and no spin. η is that tensor's asymmetry, from 0 to 1, and near 1 the sign of C_Q means little. Q is 2.85783 for ²H, −25.58 for ¹⁷O, 772 for ¹¹⁵In, 107 for ⁷¹Ga and 122 for ⁶⁷Zn, in mb (Pyykkö, Mol. Phys. 116, 1328, 2018), the last good to 8%. The cores are frozen, so their polarisation is left out. The atoms described are any H, any hydroxyl's O, the nearest metal to any H on metal and, where electrons are trapped, the nearby metal or pair of metals whose spheres gain most s electrons in r²SCAN. Beside an H, those must also match the metals that hold the electrons in our DFT code. If that leaves no O or no metal, the most changed one is added, which is that within 4 Å whose 1s level the defect moves most, up or down. In, Ga and Zn count as bonded to O within 2.65, 2.35 and 2.5 Å, and to H within 2.45, 2.2 and 2.25, and H to O within 1.3.", "film's_making": "The film is modelled by 8 cubic, periodic and stoichiometric cells of 174 atoms, with no surface and no hydrogen of their own. A learned potential cooled each from a melt, at 10 K/ps from 1,900 to 700 K, at no pressure. r²SCAN relaxed the cells to zero pressure, though a cube keeps a shear stress of about 1 GPa, and aged them: it put a vacancy (neutral, and +2) or a proton at each O, or a hydride beside each metal atom, relaxed, undid that and relaxed again, and kept any form that was over 0.04 eV lower with no O–O or metal–metal bond. A wider search can still find lower ones. A sputtered or ALD film isn't made so, and its structure may differ.", "known_errors": "Against PySCF's r²SCAN with all electrons in 11 small molecules, the gradients at In, Ga and Zn were on average 10 to 12% too small with the usual potentials, and 2 to 4% with semicore ones, which free the next s and p shells. With either they were about 4% too small at O, and 3% too large at H. In four cells of amorphous InGaZnO₄, semicore potentials raised In's by 10%, Ga's by 9% and Zn's by 4%. No value here is corrected for that. In five defects' cells with the usual potentials, a cutoff of 600 eV or four k-points moved an element's in r²SCAN by under 1% on average. No larger cell was tried, and no second code has repeated a film.", "lab_check": "Against seven measured couplings of Zn, Ga and O in crystalline oxides and hydroxides, r²SCAN's median miss was 20%, which misses our bar of 15%, LAK's 20% and HSE06's 18%. r²SCAN's were 20 to 26% too small at three Ga, 43% at the one Zn, and up to 17% too large at three O. With semicore potentials, which we tried afterwards, its median miss was 18%. We found none at In or H, or in a film.", "series": "Quadrupole couplings: oxygen vacancies in amorphous In–Ga–Zn oxide (In:Ga:Zn = 2:3:1)", "cell": {"name": "cell 6, site 116", "atoms_with_no_defect": "In24 Ga36 Zn12 O102", "side_Å": 13.13, "film's_density_g/cm³": 5.81}, "charge": "+2", "metals_about_the_vacant_site_in_the_perfect_film": "Ga2Zn", "atoms_within_4_Å_of_the_defect_or_described_below,_by_their_numbers_in_this_cell,_xyz_in_Å": "the vacant site: 0.00 0.00 0.00; Ga 43: -0.81 -1.46 0.20; O 154: 0.20 -1.24 -1.31; O 90: -0.28 1.78 -1.31; Ga 52: 0.64 0.30 -2.15; Zn 63: -0.40 2.40 0.50; O 77: -2.46 -0.62 0.51; O 167: -0.04 -2.09 1.74; O 95: 0.68 2.23 2.14; O 102: 2.44 0.80 -1.90; O 126: 2.71 -1.74 0.38; O 87: -2.12 2.03 1.51; Ga 30: 1.80 -2.24 1.85; O 166: -1.76 -2.99 -0.26; Zn 67: -0.96 1.66 3.18; O 98: 3.28 0.70 1.61; Ga 48: -3.44 0.70 1.31; O 156: -2.93 -1.16 -2.19; In 18: 1.94 0.93 3.22; Zn 62: 2.24 2.66 -1.78; Ga 41: -3.39 -1.91 -0.59", "about_this_form": ["The film doesn't go back once this defect is undone, so its changes include a lasting rearrangement."], "nuclei": [{"nucleus": "¹⁷O of atom 126", "is": "the most changed O within 4 Å", "neighbours_(and_how_many_O_each_metal_has)": "Ga at 1.80 Å (4 O), In at 2.09 Å (5 O), In at 2.15 Å (5 O)", "from_the_defect_Å": 3.24, "in_the_perfect_film": "Ga at 1.84 Å (4 O), Ga at 1.97 Å (4 O), In at 2.20 Å (5 O), In at 2.29 Å (6 O)", "moved_from_there_Å": 0.16, "in_the_perfect_film_in_r²SCAN": {"C_Q_MHz": 3.87, "η": 0.86}, "C_Q_MHz": {"r²SCAN": 5.14, "LAK": 4.85, "HSE06": 5.31}, "η": {"r²SCAN": 0.73, "LAK": 0.74, "HSE06": 0.72}}, {"nucleus": "⁷¹Ga of atom 30", "is": "the most changed metal within 4 Å", "neighbours": "O at 1.80, 1.85, 1.85 and 1.86 Å; nearest metal In at 2.98 Å", "from_the_defect_Å": 3.42, "in_the_perfect_film": "O at 1.82, 1.82, 1.84 and 1.87 Å; nearest metal In at 2.95 Å", "moved_from_there_Å": 0.12, "in_the_perfect_film_in_r²SCAN": {"C_Q_MHz": 11.9, "η": 0.44}, "C_Q_MHz": {"r²SCAN": -13.1, "LAK": -13.1, "HSE06": -13.7}, "η": {"r²SCAN": 0.43, "LAK": 0.43, "HSE06": 0.44}}], "other_atoms_within_4_Å": {"columns": "the atom (and its neighbours), its distance from the defect in Å, C_Q in MHz in the perfect film in r²SCAN, the same here in r²SCAN, LAK and HSE06, and η here in r²SCAN", "rows": ["Ga 43 (4 O) 1.68 18.8 14.5 14.6 15.3 0.74", "O 154 (Ga2, was In2Ga) 1.82 5.59 6.10 5.75 6.26 0.92", "O 90 (InGaZn, was InGaZn2) 2.23 1.69 5.09 4.81 5.25 0.33", "Ga 52 (4 O) 2.27 26.3 -22.0 -22.0 -23.1 0.65", "Zn 63 (4 O) 2.49 -19.1 -21.7 -22.0 -22.9 0.66", "O 77 (Ga3) 2.59 5.10 5.93 5.49 6.14 0.65", "O 167 (InGa2) 2.72 3.74 3.99 3.74 4.17 0.66", "O 95 (In2Zn2) 3.16 -2.24 2.41 2.12 2.60 0.87", "O 102 (Ga2Zn) 3.19 5.84 5.83 5.36 6.03 0.78", "O 87 (GaZn3) 3.30 2.67 -2.03 -1.82 -2.17 0.91", "O 166 (InGa2) 3.48 4.58 -4.07 -3.85 -4.26 0.66", "Zn 67 (4 O) 3.71 32.3 33.0 33.6 33.6 0.52", "O 98 (In2Ga) 3.72 4.98 4.83 4.45 5.06 0.38", "Ga 48 (4 O) 3.75 8.8 10.8 10.7 10.9 0.15", "O 156 (GaZn2) 3.84 4.67 3.77 3.51 3.92 0.55", "In 18 (5 O) 3.87 117 -119 117 -125 0.98", "Zn 62 (4 O) 3.91 12.9 26.5 26.9 26.9 0.86", "Ga 41 (5 O) 3.93 -10.7 -7.5 -7.6 -7.7 0.61"]}, "run_times": ["r²SCAN ground state, with core levels and field gradients, in VASP, 2 runs (173 to 174 atoms): 623 to 814 s each on 16 vCPUs (AMD EPYC, Intel Xeon).", "LAK ground state, with core levels and field gradients, in VASP (173 atoms): 890 s on 16 vCPUs (Intel Xeon).", "HSE06 ground state, with core levels and field gradients, in VASP (173 atoms): 3,041 s on 16 vCPUs (Intel Xeon)."]}